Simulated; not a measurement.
{"material": "PtAl₂ on diamond(001)", "family": "contacts to diamond", "design": {"semiconductor": "diamond", "face": "(001)", "contact": "PtAl2", "termination": null}, "name": "PtAl₂ on diamond(001)", "semiconductor": "diamond", "semiconductor_face": "(001)", "contact": "PtAl2", "contact_structure": "relaxed from COD 9009032", "contact_space_group": "Fm-3m", "spin": "none, so any magnetic order is left out", "terminating_element": null, "segregated_element": null, "method": "Periodic cells of alternating semiconductor and contact, each with two interfaces and its own orientation of the contact, which takes the strain. The learned potential PET-MAD chose each cell's endings and arrangement. Our DFT code then relaxed all but the semiconductor's middle in r²SCAN (PAW, 480 eV). A barrier joins r²SCAN's Fermi level to the bulk's HSE06 band edges through the electrostatic potential in that middle, with spin–orbit coupling in the valence edge. It and the interface energy are means of the cell's two interfaces. The interface energy is against the bulk semiconductor and the strained contact, whose strain energy is the learned potential's, at the chemical potentials given, which are in the middle of any range that is left free, and against the pure element for any added atoms. That with no reservoir has each cell at the potentials that favour it least, of those that the two crystals allow. A relaxation has settled once its forces are under 0.12 eV/Å and the next step promises under 0.03 eV, or once they are under 0.35 eV/Å and two steps have gained under 0.03 eV.", "check_against_measurements": {"summary": "This method failed its comparison with measurements on such contacts. Against published hole barriers of 38 contacts on bare or terminated diamond, it was 0.62 eV off (root mean square), and 0.31 eV too high on average. The difference between two contacts or terminations was 0.66 eV off, which ties with the 0.67 eV of predicting none. Compounds and interface energies are unchecked. That comparison came before terminated faces were made to keep their order, and a rerun of most of those cases was no better. The calculated gap is 5.30 eV, against a measured 5.47 (as quoted by Baumann and Nemanich, Journal of Applied Physics 83, 2072, 1998). So these values are this method's, and aren't known to be a real contact's.", "properties": {}}, "notes": ["with one cell, the barrier is that of the arrangement found, and another search could give a different one", "every interface is clean and at 0 K; the search lets the outer 3 to 4 Å of each crystal mix, which for a reactive metal can take up most or all of the contact, as that may be only 11 Å thick", "the search is short and can miss the lowest arrangement, and the barriers have no image lowering or band bending", "the k-mesh is shifted to leave out the zone's centre, so states at a band's very edge aren't sampled; a negative barrier means that the Fermi level lies in the band, and its size is rough", "VASP supplied the band edges' small steps from the k-mesh to the true extrema, and the spin–orbit shift"], "electron_barrier_eV": 4.68, "hole_barrier_eV": 0.61, "hse06_band_gap_eV": 5.3, "interface_energy_J_per_m2": 4.31, "interface_energy_with_no_reservoir_J_per_m2": 5.05, "values_are": "means over the cells", "cells_without_a_result": 0, "barrier_standard_error_eV": 0.14, "barrier_standard_error_is": "from the 0.14 eV by which such a contact's cells usually scatter", "chemical_potentials_against_the_elements_eV": {"C": 0.0, "Pt": -1.45, "Al": -0.73}, "cells": [{"contact_face": "(100)", "contact_strains_percent": [-4.7, -4.7], "area_angstrom2": 31.7, "formula": "C100Al20Pt8", "electron_barrier_eV": 4.68, "hole_barrier_eV": 0.61, "interface_energy_J_per_m2": 4.31, "k_mesh": [6, 6, 1], "largest_force_eV_per_angstrom": 0.327, "relaxation_settled": true, "thickest_mixed_layer_angstrom": 0.0, "contact_atoms": 28, "contact_atoms_over_3.6_angstrom_from_the_semiconductors": 19, "structure_from_the_learned_potential": {"lattice_angstrom": [[2.518, 5.035, 0.0], [-5.035, 2.518, 0.0], [1.251, -1.259, 32.777]], "species": ["Al", "Al", "Al", "Al", "Pt", "Pt", "Al", "Al", "Al", "Al", "C", "C", "C", "C", "C", "C", "C", "C", "C", "C", "C", "C", "C", "C", "C", "C", "C", "C", "C", "C", "C", "C", "C", "C", "C", "C", "C", "C", "C", "C", "C", "C", "C", "C", "C", "C", "C", "C", "C", "C", "C", "C", "C", "C", "C", "C", "C", "C", "C", "C", "C", "C", "C", "C", "C", "C", "C", "C", "C", "C", "C", "C", "C", "C", "C", "C", "C", "C", "C", "C", "C", "C", "C", "C", "C", "C", "C", "C", "C", "C", "C", "C", "C", "C", "C", "C", "C", "C", "C", "C", "C", "C", "C", "C", "C", "C", "C", "C", "C", "C", "Al", "Al", "Al", "Al", "Pt", "Pt", "Al", "Al", "Al", "Al", "Pt", "Pt", "Al", "Al", "Al", "Al", "Pt", "Pt"], "cartesian_positions_angstrom": [[-3.136, 4.411, -12.807], [0.615, 5.667, -12.807], [-1.908, 6.921, -12.776], [-0.613, 3.159, -12.777], [-2.52, 2.521, -11.237], [1.255, 3.78, -11.172], [-3.567, 4.29, -9.835], [-1.481, 0.751, -9.834], [-1.62, 6.628, -9.483], [-0.902, 3.453, -9.482], [-1.257, 5.045, -8.155], [-3.79, 2.929, -7.918], [-1.245, 2.119, -7.917], [1.269, 5.509, -7.917], [-3.784, 4.572, -7.915], [-0.021, 5.104, -7.202], [-2.491, 4.977, -7.203], [-2.519, 2.524, -7.119], [-0.012, 0.104, -7.1], [0.012, 2.424, -7.1], [-2.528, 6.301, -6.3], [0.021, 3.777, -6.297], [-0.076, 6.312, -6.212], [-2.438, 3.772, -6.209], [0.001, 1.265, -6.115], [1.265, 3.778, -5.39], [-1.287, 6.302, -5.343], [-1.223, 3.774, -5.344], [-3.751, 3.78, -5.311], [-1.283, 1.256, -5.31], [-1.26, 5.037, -4.457], [1.249, 5.025, -4.453], [-3.767, 5.048, -4.455], [-3.778, 2.524, -4.439], [-1.256, 2.516, -4.442], [0.0, 5.036, -3.561], [-2.518, 2.518, -3.561], [-2.518, 5.036, -3.561], [0.0, 0.0, -3.561], [0.0, 2.518, -3.561], [0.0, 6.294, -2.67], [-2.518, 3.777, -2.67], [-2.518, 6.294, -2.67], [0.0, 1.259, -2.67], [0.0, 3.777, -2.67], [1.259, 3.777, -1.78], [-1.259, 1.259, -1.78], [-1.259, 3.777, -1.78], [-1.259, 6.294, -1.78], [-3.777, 3.777, -1.78], [1.259, 5.036, -0.89], [-1.259, 2.518, -0.89], [-1.259, 5.036, -0.89], [-3.777, 2.518, -0.89], [1.259, 2.518, -0.89], [-2.518, 5.036, 0.0], [0.0, 0.0, 0.0], [0.0, 2.518, 0.0], [0.0, 5.036, 0.0], [-2.518, 2.518, 0.0], [-2.518, 6.294, 0.89], [0.0, 1.259, 0.89], [0.0, 3.777, 0.89], [-2.518, 1.259, 0.89], [-2.518, 3.777, 0.89], [-1.259, 3.777, 1.78], [-1.259, 6.294, 1.78], [-3.777, 3.777, 1.78], [1.259, 3.777, 1.78], [-1.259, 1.259, 1.78], [-1.259, 5.036, 2.67], [-3.777, 2.518, 2.67], [1.259, 2.518, 2.67], [1.259, 5.036, 2.67], [-1.259, 2.518, 2.67], [0.0, 2.518, 3.561], [0.0, 5.036, 3.561], [-2.518, 2.518, 3.561], [-2.518, 5.036, 3.561], [0.0, 0.0, 3.561], [-0.002, 3.776, 4.446], [-2.525, 3.776, 4.45], [-2.51, 6.295, 4.453], [-2.512, 1.261, 4.453], [-0.002, 1.256, 4.455], [1.262, 3.778, 5.331], [-1.265, 3.776, 5.334], [-1.257, 1.254, 5.351], [-1.242, 6.302, 5.346], [-3.788, 3.774, 5.35], [-1.237, 5.036, 6.2], [1.238, 2.522, 6.203], [1.286, 5.03, 6.243], [-1.291, 2.517, 6.24], [-3.776, 2.519, 6.277], [-2.516, 5.032, 7.01], [-0.072, 2.528, 7.104], [0.068, 5.031, 7.106], [-2.499, 7.542, 7.192], [-2.538, 2.528, 7.194], [-2.544, 3.88, 8.0], [-2.516, 6.187, 7.997], [-0.012, 3.78, 8.008], [-0.038, 1.32, 8.094], [0.026, 6.237, 8.099], [-3.786, 4.25, 8.807], [-1.269, 5.833, 8.804], [-1.283, 4.187, 8.81], [1.258, 3.381, 8.815], [-1.264, 1.263, 9.056], [-1.626, 2.854, 10.376], [1.612, 4.711, 10.378], [-4.003, 4.525, 10.725], [-1.05, 5.553, 10.726], [-3.786, 2.522, 12.066], [-0.008, 3.78, 12.13], [1.898, 4.418, 13.671], [-1.912, 3.144, 13.67], [0.61, 1.892, 13.701], [-0.625, 5.67, 13.702], [-2.526, 5.039, 15.25], [-1.267, 1.263, 15.262], [1.883, 4.409, 16.834], [-1.9, 3.152, 16.834], [-0.64, 5.669, 16.837], [0.624, 1.891, 16.837], [-3.786, 2.521, 18.424], [-0.01, 3.78, 18.412]]}, "structure_relaxed_in_r2scan": {"lattice_angstrom": [[2.518, 5.035, 0.0], [-5.035, 2.518, 0.0], [1.252, -1.254, 32.793]], "species": ["Al", "Al", "Al", "Al", "Pt", "Pt", "Al", "Al", "Al", "Al", "C", "C", "C", "C", "C", "C", "C", "C", "C", "C", "C", "C", "C", "C", "C", "C", "C", "C", "C", "C", "C", "C", "C", "C", "C", "C", "C", "C", "C", "C", "C", "C", "C", "C", "C", "C", "C", "C", "C", "C", "C", "C", "C", "C", "C", "C", "C", "C", "C", "C", "C", "C", "C", "C", "C", "C", "C", "C", "C", "C", "C", "C", "C", "C", "C", "C", "C", "C", "C", "C", "C", "C", "C", "C", "C", "C", "C", "C", "C", "C", "C", "C", "C", "C", "C", "C", "C", "C", "C", "C", "C", "C", "C", "C", "C", "C", "C", "C", "C", "C", "Al", "Al", "Al", "Al", "Pt", "Pt", "Al", "Al", "Al", "Al", "Pt", "Pt", "Al", "Al", "Al", "Al", "Pt", "Pt"], "cartesian_positions_angstrom": [[-3.125, 4.405, -12.845], [0.606, 5.667, -12.845], [-1.905, 6.908, -12.79], [-0.614, 3.163, -12.789], [-2.518, 2.518, -11.264], [1.258, 3.778, -11.218], [-3.558, 4.285, -9.842], [-1.478, 0.752, -9.841], [-1.626, 6.619, -9.457], [-0.892, 3.455, -9.459], [-1.258, 5.036, -8.129], [-3.79, 2.937, -7.92], [-1.246, 2.102, -7.92], [1.263, 5.492, -7.908], [-3.78, 4.583, -7.909], [-0.018, 5.089, -7.19], [-2.497, 4.984, -7.191], [-2.518, 2.519, -7.124], [-0.015, 0.098, -7.1], [0.015, 2.421, -7.101], [-2.535, 6.302, -6.3], [0.014, 3.77, -6.301], [-0.068, 6.306, -6.221], [-2.448, 3.768, -6.22], [0.0, 1.259, -6.121], [1.257, 3.778, -5.389], [-1.289, 6.296, -5.354], [-1.23, 3.776, -5.35], [-3.754, 3.775, -5.313], [-1.28, 1.261, -5.312], [-1.258, 5.037, -4.457], [1.248, 5.029, -4.455], [-3.766, 5.043, -4.456], [-3.776, 2.515, -4.444], [-1.26, 2.521, -4.443], [0.0, 5.036, -3.561], [-2.518, 2.518, -3.561], [-2.518, 5.036, -3.561], [0.0, 0.0, -3.561], [0.0, 2.518, -3.561], [0.0, 6.294, -2.67], [-2.518, 3.777, -2.67], [-2.518, 6.294, -2.67], [0.0, 1.259, -2.67], [0.0, 3.777, -2.67], [1.259, 3.777, -1.78], [-1.259, 1.259, -1.78], [-1.259, 3.777, -1.78], [-1.259, 6.294, -1.78], [-3.777, 3.777, -1.78], [1.259, 5.036, -0.89], [-1.259, 2.518, -0.89], [-1.259, 5.036, -0.89], [-3.777, 2.518, -0.89], [1.259, 2.518, -0.89], [-2.518, 5.036, 0.0], [0.0, 0.0, 0.0], [0.0, 2.518, 0.0], [0.0, 5.036, 0.0], [-2.518, 2.518, 0.0], [-2.518, 6.294, 0.89], [0.0, 1.259, 0.89], [0.0, 3.777, 0.89], [-2.518, 1.259, 0.89], [-2.518, 3.777, 0.89], [-1.259, 3.777, 1.78], [-1.259, 6.294, 1.78], [-3.777, 3.777, 1.78], [1.259, 3.777, 1.78], [-1.259, 1.259, 1.78], [-1.259, 5.036, 2.67], [-3.777, 2.518, 2.67], [1.259, 2.518, 2.67], [1.259, 5.036, 2.67], [-1.259, 2.518, 2.67], [0.0, 2.518, 3.561], [0.0, 5.036, 3.561], [-2.518, 2.518, 3.561], [-2.518, 5.036, 3.561], [0.0, 0.0, 3.561], [-0.0, 3.777, 4.45], [-2.526, 3.774, 4.454], [-2.512, 6.297, 4.455], [-2.508, 1.262, 4.456], [-0.001, 1.256, 4.455], [1.261, 3.78, 5.333], [-1.263, 3.773, 5.332], [-1.254, 1.258, 5.354], [-1.242, 6.3, 5.345], [-3.79, 3.773, 5.35], [-1.236, 5.032, 6.2], [1.234, 2.524, 6.202], [1.29, 5.032, 6.245], [-1.292, 2.52, 6.243], [-3.774, 2.517, 6.273], [-2.519, 5.034, 7.008], [-0.071, 2.525, 7.109], [0.068, 5.024, 7.109], [-2.495, 7.548, 7.187], [-2.537, 2.528, 7.189], [-2.532, 3.875, 7.992], [-2.506, 6.198, 7.988], [-0.001, 3.774, 8.014], [-0.025, 1.31, 8.083], [0.025, 6.244, 8.078], [-3.774, 4.23, 8.801], [-1.261, 5.842, 8.798], [-1.272, 4.195, 8.816], [1.272, 3.36, 8.816], [-1.26, 1.262, 9.028], [-1.63, 2.843, 10.354], [1.624, 4.714, 10.354], [-3.998, 4.53, 10.734], [-1.043, 5.547, 10.733], [-3.783, 2.52, 12.113], [-0.006, 3.779, 12.159], [1.898, 4.426, 13.684], [-1.911, 3.135, 13.683], [0.6, 1.892, 13.739], [-0.613, 5.666, 13.74], [-2.525, 5.039, 15.242], [-1.266, 1.262, 15.279], [1.894, 4.409, 16.844], [-1.909, 3.152, 16.844], [-0.65, 5.67, 16.843], [0.636, 1.892, 16.842], [-3.784, 2.522, 18.445], [-0.008, 3.781, 18.408]]}}], "notes_on_the_results": {"notes": ["the search could add or remove atoms at the chemical potentials given, as if from a reservoir, and the interface energy includes what that gained; had the two crystals been their only source, with pure elements left over, the same cells would give 5.05 J/m², or less if those elements reacted in turn"]}, "run_times": ["structure search with the learned potential PET-MAD (128 atoms): 1,034 s on 16 vCPUs (AMD EPYC).", "r²SCAN relaxation in our DFT code (128 atoms): 70 s on 16 vCPUs (AMD EPYC).", "r²SCAN single point in our DFT code (128 atoms): 256 s on 16 vCPUs (AMD EPYC)."]}